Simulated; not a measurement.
{"series": "Au adatoms at steps of Cu", "what_changes": "the step", "about": "These values are gathered from the members' own records, and the series may have further members that aren't given here. A pair of members is compared in the methods that have both. The methods disagree on it if two put it in opposite orders, each by more than any stated margin, and it's otherwise too close to tell if one is within that margin. Signs are counted likewise. A percentage is null where the mean size is within the margin. Agreement between methods doesn't show that they're right.", "quantities": [{"quantity": "barrier for hopping along the step's foot, in eV", "methods_and_checks": ["Plane-wave PAW in the DFT code. Sites and paths were searched on a learned potential that was corrected to each member's first method, and were converged in every semilocal one, while any hybrid's values are single points. The steps lie only four to six rows apart, and wider terraces weren't tried. That, the slab's thinness and its k-mesh can each move a small value by a large part of itself. A barrier for hopping is the highest saddle on the lowest route that was found from the adatom's lowest site to a copy of it, less that site's energy. Against 5 measured barriers along steps, r²SCAN+rVV10's median error is 35% (0.27 eV), and against 10 measured Ehrlich–Schwoebel barriers it is 0.15 eV (120% of their mean size), with 0.68 eV the worst. PBEsol's are 39% and 136%, and RPBE's 30% and 98%. Always guessing the median measured value would err by 18% and 0.05 eV (44%), so both miss our marks. It was noticed afterwards that one measured descent probably counts from a trap at the step's brink. Counted so, r²SCAN+rVV10's median error falls to 0.10 eV (85%), which still misses. Real steps have kinks, at which descent can be easier."], "members": [{"member": "a B step (with a triangular microfacet) of Cu(111)", "r²SCAN+rVV10": 0.446, "PBEsol": 0.45, "RPBE": 0.359}, {"member": "a close-packed step of Cu(100)", "r²SCAN+rVV10": 0.33, "PBEsol": 0.337, "RPBE": 0.248}, {"member": "an A step (with a square microfacet) of Cu(111)", "r²SCAN+rVV10": 0.308, "PBEsol": 0.323, "RPBE": 0.249}], "agreement": {"margin": 0.02, "all methods": {"on_each_member's_sign": {"agree": 3, "disagree": 0}, "on_each_pair's_order": {"agree": 2, "disagree": 0, "too_close_to_tell": 1}}, "PBEsol against r²SCAN+rVV10": {"on_each_member's_sign": {"agree": 3, "disagree": 0}, "on_each_pair's_order": {"agree": 2, "disagree": 0, "too_close_to_tell": 1}, "mean_difference": 0.00867, "mean_absolute_difference_as_percent_of_the_mean_size": 2.4, "mean_absolute_difference_in_changes_between_members_as_percent_of_their_mean_size": 8.0}, "RPBE against r²SCAN+rVV10": {"on_each_member's_sign": {"agree": 3, "disagree": 0}, "on_each_pair's_order": {"agree": 2, "disagree": 0, "too_close_to_tell": 1}, "mean_difference": -0.076, "mean_absolute_difference_as_percent_of_the_mean_size": 21.0, "mean_absolute_difference_in_changes_between_members_as_percent_of_their_mean_size": 20.3}}}, {"quantity": "Ehrlich–Schwoebel barrier, by a hop, in eV", "methods_and_checks": ["Plane-wave PAW in the DFT code. Sites and paths were searched on a learned potential that was corrected to each member's first method, and were converged in every semilocal one, while any hybrid's values are single points. The steps lie only four to six rows apart, and wider terraces weren't tried. That, the slab's thinness and its k-mesh can each move a small value by a large part of itself. An Ehrlich–Schwoebel barrier is the descent's saddle less that of the terrace's hop. Against 5 measured barriers along steps, r²SCAN+rVV10's median error is 35% (0.27 eV), and against 10 measured Ehrlich–Schwoebel barriers it is 0.15 eV (120% of their mean size), with 0.68 eV the worst. PBEsol's are 39% and 136%, and RPBE's 30% and 98%. Always guessing the median measured value would err by 18% and 0.05 eV (44%), so both miss our marks. It was noticed afterwards that one measured descent probably counts from a trap at the step's brink. Counted so, r²SCAN+rVV10's median error falls to 0.10 eV (85%), which still misses. Real steps have kinks, at which descent can be easier."], "members": [{"member": "a B step (with a triangular microfacet) of Cu(111)", "r²SCAN+rVV10": 0.326, "PBEsol": 0.321, "RPBE": 0.154}, {"member": "a close-packed step of Cu(100)", "r²SCAN+rVV10": 0.266, "PBEsol": 0.245, "RPBE": 0.126}, {"member": "an A step (with a square microfacet) of Cu(111)", "r²SCAN+rVV10": 0.375, "PBEsol": 0.372, "RPBE": 0.21}], "agreement": {"margin": 0.02, "all methods": {"on_each_member's_sign": {"agree": 3, "disagree": 0}, "on_each_pair's_order": {"agree": 3, "disagree": 0}}, "PBEsol against r²SCAN+rVV10": {"on_each_member's_sign": {"agree": 3, "disagree": 0}, "on_each_pair's_order": {"agree": 3, "disagree": 0}, "mean_difference": -0.00967, "mean_absolute_difference_as_percent_of_the_mean_size": 3.0, "mean_absolute_difference_in_changes_between_members_as_percent_of_their_mean_size": 16.5}, "RPBE against r²SCAN+rVV10": {"on_each_member's_sign": {"agree": 3, "disagree": 0}, "on_each_pair's_order": {"agree": 3, "disagree": 0}, "mean_difference": -0.159, "mean_absolute_difference_as_percent_of_the_mean_size": 49.3, "mean_absolute_difference_in_changes_between_members_as_percent_of_their_mean_size": 29.4}}}, {"quantity": "Ehrlich–Schwoebel barrier, by exchange, in eV", "methods_and_checks": ["Plane-wave PAW in the DFT code. Sites and paths were searched on a learned potential that was corrected to each member's first method, and were converged in every semilocal one, while any hybrid's values are single points. The steps lie only four to six rows apart, and wider terraces weren't tried. That, the slab's thinness and its k-mesh can each move a small value by a large part of itself. An Ehrlich–Schwoebel barrier is the descent's saddle less that of the terrace's hop. Against 5 measured barriers along steps, r²SCAN+rVV10's median error is 35% (0.27 eV), and against 10 measured Ehrlich–Schwoebel barriers it is 0.15 eV (120% of their mean size), with 0.68 eV the worst. PBEsol's are 39% and 136%, and RPBE's 30% and 98%. Always guessing the median measured value would err by 18% and 0.05 eV (44%), so both miss our marks. It was noticed afterwards that one measured descent probably counts from a trap at the step's brink. Counted so, r²SCAN+rVV10's median error falls to 0.10 eV (85%), which still misses. Real steps have kinks, at which descent can be easier."], "members": [{"member": "a B step (with a triangular microfacet) of Cu(111)", "r²SCAN+rVV10": 0.076, "PBEsol": 0.068, "RPBE": 0.096}, {"member": "a close-packed step of Cu(100)", "r²SCAN+rVV10": 0.166, "PBEsol": 0.157, "RPBE": 0.254}, {"member": "an A step (with a square microfacet) of Cu(111)", "r²SCAN+rVV10": 0.2, "PBEsol": 0.209, "RPBE": 0.22}], "agreement": {"margin": 0.02, "all methods": {"on_each_member's_sign": {"agree": 3, "disagree": 0}, "on_each_pair's_order": {"agree": 2, "disagree": 1}}, "PBEsol against r²SCAN+rVV10": {"on_each_member's_sign": {"agree": 3, "disagree": 0}, "on_each_pair's_order": {"agree": 3, "disagree": 0}, "mean_difference": -0.00267, "mean_absolute_difference_as_percent_of_the_mean_size": 5.9, "mean_absolute_difference_in_changes_between_members_as_percent_of_their_mean_size": 14.5}, "RPBE against r²SCAN+rVV10": {"on_each_member's_sign": {"agree": 3, "disagree": 0}, "on_each_pair's_order": {"agree": 2, "disagree": 1}, "mean_difference": 0.0427, "mean_absolute_difference_as_percent_of_the_mean_size": 29.0, "mean_absolute_difference_in_changes_between_members_as_percent_of_their_mean_size": 54.8}}}, {"quantity": "energy at the step's foot, from the terrace, in eV", "methods_and_checks": ["Plane-wave PAW in the DFT code. Sites and paths were searched on a learned potential that was corrected to each member's first method, and were converged in every semilocal one, while any hybrid's values are single points. The steps lie only four to six rows apart, and wider terraces weren't tried. That, the slab's thinness and its k-mesh can each move a small value by a large part of itself. It is negative where the step's foot binds the adatom more strongly than the terrace does. It wasn't checked against measurements."], "members": [{"member": "a B step (with a triangular microfacet) of Cu(111)", "r²SCAN+rVV10": -0.701, "PBEsol": -0.701, "RPBE": -0.442}, {"member": "a close-packed step of Cu(100)", "r²SCAN+rVV10": -0.365, "PBEsol": -0.361, "RPBE": -0.198}, {"member": "an A step (with a square microfacet) of Cu(111)", "r²SCAN+rVV10": -0.664, "PBEsol": -0.669, "RPBE": -0.423}], "agreement": {"margin": 0.02, "all methods": {"on_each_member's_sign": {"agree": 3, "disagree": 0}, "on_each_pair's_order": {"agree": 2, "disagree": 0, "too_close_to_tell": 1}}, "PBEsol against r²SCAN+rVV10": {"on_each_member's_sign": {"agree": 3, "disagree": 0}, "on_each_pair's_order": {"agree": 3, "disagree": 0}, "mean_difference": -0.000333, "mean_absolute_difference_as_percent_of_the_mean_size": 0.5, "mean_absolute_difference_in_changes_between_members_as_percent_of_their_mean_size": 2.7}, "RPBE against r²SCAN+rVV10": {"on_each_member's_sign": {"agree": 3, "disagree": 0}, "on_each_pair's_order": {"agree": 2, "disagree": 0, "too_close_to_tell": 1}, "mean_difference": 0.222, "mean_absolute_difference_as_percent_of_the_mean_size": 38.6, "mean_absolute_difference_in_changes_between_members_as_percent_of_their_mean_size": 27.4}}}, {"quantity": "adsorption energy at the step's foot, in eV", "methods_and_checks": ["Plane-wave PAW in the DFT code. Sites and paths were searched on a learned potential that was corrected to each member's first method, and were converged in every semilocal one, while any hybrid's values are single points. The steps lie only four to six rows apart, and wider terraces weren't tried. That, the slab's thinness and its k-mesh can each move a small value by a large part of itself. An adsorption energy is from the clean slab and the free atom, and is negative where the atom binds. Against 26 measured adsorption energies of metal atoms, nearly all on metals, r²SCAN+rVV10's median error is 26% (0.53 eV; always guessing the measured median gives 15%), and it binds too strongly in 21. That misses our mark of 10%."], "members": [{"member": "a B step (with a triangular microfacet) of Cu(111)", "r²SCAN+rVV10": -4.151, "PBEsol": -4.022, "RPBE": -2.893}, {"member": "a close-packed step of Cu(100)", "r²SCAN+rVV10": -4.151, "PBEsol": -4.022, "RPBE": -2.897}, {"member": "an A step (with a square microfacet) of Cu(111)", "r²SCAN+rVV10": -4.123, "PBEsol": -3.99, "RPBE": -2.867}], "agreement": {"margin": 0.02, "all methods": {"on_each_member's_sign": {"agree": 3, "disagree": 0}, "on_each_pair's_order": {"agree": 2, "disagree": 0, "too_close_to_tell": 1}}, "PBEsol against r²SCAN+rVV10": {"on_each_member's_sign": {"agree": 3, "disagree": 0}, "on_each_pair's_order": {"agree": 2, "disagree": 0, "too_close_to_tell": 1}, "mean_difference": 0.13, "mean_absolute_difference_as_percent_of_the_mean_size": 3.1, "mean_absolute_difference_in_changes_between_members_as_percent_of_their_mean_size": null}, "RPBE against r²SCAN+rVV10": {"on_each_member's_sign": {"agree": 3, "disagree": 0}, "on_each_pair's_order": {"agree": 2, "disagree": 0, "too_close_to_tell": 1}, "mean_difference": 1.26, "mean_absolute_difference_as_percent_of_the_mean_size": 30.3, "mean_absolute_difference_in_changes_between_members_as_percent_of_their_mean_size": null}}}]}